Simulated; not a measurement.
{"formula": "PbMg(SO4)2", "space_group": "C2/m", "property": "refractive index and optical absorption", "method": {"name": "r²SCAN with spin–orbit coupling, by independent particles, with the shift that would give HSE06's gap without the coupling, and without excitons, local fields or phonons", "program": "dft", "known_error": "In our tests it missed 15 measured gaps of compounds of Tl, Pb or Bi by 0.4 eV on average, mostly too low, and eight refractive indices were 4% too high."}, "notes": ["Each transition is smeared by 0.1 eV, which limits how well an onset is placed.", "The remaining notes are on the crystal's structure and ground state.", "The gap in r²SCAN is typically 20 to 30% too narrow, by our tests.", "With spin–orbit coupling a gap in r²SCAN is usually too narrow, so it needn't be nearer the real one than the gap without."], "values": {"refractive_index_at_long_wavelengths": 1.72, "electronic_permittivity": 2.94, "refractive_index_at_589_nm": 1.74, "refractive_index_at_589_nm_by_polarisation": {"at 3° from a": 1.73, "along b": 1.73, "nearly perpendicular to the ab plane": 1.76}, "birefringence_at_long_wavelengths": 0.035, "birefringence_at_589_nm": 0.036, "abbe_number": 46, "onset_of_direct_absorption_at_1_per_μm_eV": 5.58, "onset_above_band_gap_eV": 0.15, "onset_of_direct_absorption_at_10_per_μm_eV": 5.7, "direct_absorption_at_589_nm_per_μm": 0, "efficiency_of_an_ideal_solar_cell_0.5_μm_thick_by_direct_absorption_percent": 0.0}, "structure": {"cell": {"a": 8.229, "b": 5.221, "c": 7.442, "beta": 93.37}, "sites": [["Pb", "2a", 0, 0, 0], ["Mg", "2c", 0, 0, 0.5], ["S", "4i", 0.3654, 0, 0.7209], ["O", "4i", 0.2363, 0, 0.5795], ["O", "4i", 0.3056, 0, 0.9049], ["O", "8j", 0.031, 0.2679, 0.2965]], "relaxed_in": "r²SCAN", "starting_structure": "a calculated one, made by putting other elements into a structure from the Materials Project or the Crystallography Open Database and relaxing it with the learned potential PET-OMat"}, "ground_state": {"method": "r²SCAN", "program": "dft", "energy_above_hull_meV_per_atom": 0, "magnetic_order": "none"}, "notes_on_the_results": {"notes": ["Every transition is moved up by 1.06 eV, which without the coupling would make the least direct gap 6.49 eV, as in HSE06. The coupling narrows r²SCAN's least direct gap by 0.96 eV, to 4.47 eV, which the shift makes 5.53 eV. It narrows r²SCAN's band gap by 0.79 eV, and the same change turns the 6.23 eV in HSE06 into 5.44 eV.", "The polarisations' onsets lie close together: their spread, from where one reaches 1 per μm to where all do, is 0.02 eV.", "Up to 13 eV, the mean ε₂, smoothed by 0.1 eV, has 6 peaks, of which the lowest in energy and the most prominent are 2.0 at 5.9 eV, 2.5 at 7.2 eV, 3.3 at 8.8 eV and 3.6 at 11.6 eV.", "Without the coupling, by the same functional and shift, absorption would reach 1 per μm at 6.49 eV, which is 0.26 eV above its band gap of 6.23 eV; the spread between polarisations would be 0.11 eV; the index at 589 nm would be 1.72; the Abbe number would be 53.5; a film's efficiency would be 0.0%."]}, "run_times": {"this_property": ["r²SCAN single point, 2 runs (12 atoms): 6 s (63 k-points) and 20 s (256 k-points) on 4 vCPUs (Intel Xeon).", "HSE06 single point with band energies (12 atoms, 36 k-points, bands at 7 k-points): 18 s on 16 vCPUs (AMD EPYC).", "r²SCAN+SOC single point with band energies (12 atoms, 63 k-points, with a search for the band edges over many further k-points): 11 s on 16 vCPUs (AMD EPYC).", "r²SCAN+SOC single point with independent-particle optics (12 atoms, 147 k-points, 3,969-point k-mesh for the optics, 156 bands): 8.5 min on 16 vCPUs (AMD EPYC).", "r²SCAN single point with independent-particle optics (12 atoms, 147 k-points, 3,969-point k-mesh for the optics, 78 bands): 37 s on 16 vCPUs (AMD EPYC).", "r²SCAN single point with independent-particle optics (12 atoms, 108 k-points, 78 bands, k·p interpolation between the k-points): 49 s on 4 vCPUs (Intel Xeon).", "Together these used 2.7 vCPU-hours."]}}